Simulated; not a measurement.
{"film": "amorphous InGaZnO₄ of low density (5.24 g/cm³)", "defect": "one added H", "method": "Plane-wave PAW DFT in VASP 6.6.1, with the potentials In_d, Ga_d_GW, Zn, O and H, at 450 eV, in a periodic amorphous cell of about 72 metal atoms, made self-consistent at the one k-point (¼, ¼, ¼). Each run begins with a rough one in PBEsol, which in a charged cell gives a BRMIX warning, as it starts from neutral atoms. Every run is a single point at a structure that r²SCAN relaxed in our DFT code, in a cell that a learned potential had quenched. A defect's structure is a minimum from a search about one site. It needn't be the lowest there, nor its charge the stable one. The cell has one defect for about 100 O, and a uniform background cancels any charge. Its O are matched to the perfect film's by the least movement, which also names any vacant site, and a distance from the defect is from the nearest of that site and its H. The O K edge is the absorption of X-rays by one O's 1s electron, in the dipole approximation, as the mean of three polarisations. The cell is made self-consistent, without spin, with a whole 1s electron or half of one taken from that O and from the cell, in the meta-GGA r²SCAN or LAK. With that density held, the empty levels are found at four special k-points. A line's energy is its level, plus the cost in total energy of the whole hole in the same functional, plus one constant for each method, which puts crystalline ZnO's highest peak at 537.6 eV, the median of seven published spectra, which span 1.1 eV. Lines are Gaussians, 1 eV wide at half height, and there are no vibrations or excitations of a second electron. Everything is for 528 to 548 eV. The edge is where the cross-section first reaches 0.25 Mb, the mean energy is weighted by it, and a peak is a maximum that stands out by 3% of the highest. An initial-state shift is the depth of r²SCAN's 1s level with no hole, less the mean in the perfect cell. For that, the levels of the half of the atoms that lie furthest from the defect are aligned with the perfect cell's. The O is the hydroxyl's, or at a vacancy the one within 4 Å whose level the vacancy changes most, up or down. It's compared with the O at the same site of the perfect film. A film's spectrum would be the mean over all its O. The initial-state shifts aren't corrected for the charged defect's periodic images or background. In, Ga and Zn count as bonded to O within 2.65, 2.35 and 2.5 Å, and to H within 2.45, 2.2 and 2.25, and H to O within 1.3. Sites with no such form, which can be most of them, give no value. Two sites that lead to one form count once, and a quantity is over those that have it in all its methods.", "film's_making": "The film is modelled by 8 cubic, periodic and stoichiometric cells of 168 atoms, with no surface and no hydrogen of their own. A learned potential cooled each from a melt, at 10 K/ps from 1,900 to 700 K, in a swollen box that it then released, which left it less dense, with wider voids. r²SCAN relaxed the cells to zero pressure, though a cube keeps a shear stress of about 1 GPa, and aged them: it put a vacancy (neutral, and +2) or a proton at each O, or a hydride beside each metal atom, relaxed, undid that and relaxed again, and kept any form that was over 0.04 eV lower with no O–O or metal–metal bond. A wider search can still find lower ones. A sputtered or ALD film isn't made so, and its structure may differ.", "known_errors": "At three sites in r²SCAN with a whole hole, a 3×3×3 mesh in place of the four k-points changed the cross-section by 1% on average, and moved the edge and peaks by at most 0.1 eV, though a faint peak can come or go. No larger cell was tried, and no second code has repeated a spectrum.", "lab_check": "Six measured peaks of crystalline β-Ga₂O₃, In₂O₃ and Mg(OH)₂ were compared with our nearest ones. On the scale that we had fixed beforehand, from the highest peaks of ZnO and MgO, r²SCAN's with a whole hole were 1.0 eV off on average, or 30% of the peaks' spacing, which misses our bar of 15%. That matched different peaks of MgO, so after seeing the spectra we set the scale here on ZnO alone. On it the miss is 0.5 eV (15%) with a whole hole in either functional, which is no fresh test. Half a hole does as well on the oxides, but gives no separate first peak in the hydroxide. The heights weren't checked, and we found no measured spectrum of a film like these or of a defect.", "summary_of": "O K edges", "density_g/cm³": 5.24, "cells": 8, "the change from the perfect film in the edge of a hydroxyl's O at charge +1, in eV": {"values": 36, "how_many_of_those_are_of_a_form_that": {"leaves a lasting rearrangement of the film": 9, "lies over another that a wider search found at its site": 7, "relaxes to another structure in HSE06": 1}, "mean": {"r²SCAN, whole hole": 1.97, "r²SCAN, half a hole": 2.23, "LAK, whole hole": 1.98}, "standard_deviation": {"r²SCAN, whole hole": 0.31, "r²SCAN, half a hole": 0.35, "LAK, whole hole": 0.31}, "least": {"r²SCAN, whole hole": 1.29, "r²SCAN, half a hole": 1.42, "LAK, whole hole": 1.26}, "most": {"r²SCAN, whole hole": 2.7, "r²SCAN, half a hole": 2.92, "LAK, whole hole": 2.81}, "mean_by_the_atom's_neighbours,_or_for_a_hydroxyl's_H_by_its_O's": {"GaZn (5 values)": {"r²SCAN, whole hole": 1.65, "r²SCAN, half a hole": 1.93, "LAK, whole hole": 1.73}, "In2 (4 values)": {"r²SCAN, whole hole": 1.85, "r²SCAN, half a hole": 2.04, "LAK, whole hole": 1.88}, "In2Zn (6 values)": {"r²SCAN, whole hole": 2.08, "r²SCAN, half a hole": 2.19, "LAK, whole hole": 2.18}, "InGa (5 values)": {"r²SCAN, whole hole": 2.08, "r²SCAN, half a hole": 2.44, "LAK, whole hole": 2.07}, "InGaZn (3 values)": {"r²SCAN, whole hole": 1.9, "r²SCAN, half a hole": 2.19, "LAK, whole hole": 1.86}, "InZn2 (3 values)": {"r²SCAN, whole hole": 2.2, "r²SCAN, half a hole": 2.48, "LAK, whole hole": 2.16}, "Zn3 (3 values)": {"r²SCAN, whole hole": 2.02, "r²SCAN, half a hole": 2.49, "LAK, whole hole": 1.97}}}, "the change from the perfect film in the mean energy of a hydroxyl's O at charge +1, in eV": {"values": 36, "how_many_of_those_are_of_a_form_that": {"leaves a lasting rearrangement of the film": 9, "lies over another that a wider search found at its site": 7, "relaxes to another structure in HSE06": 1}, "mean": {"r²SCAN, whole hole": 0.84, "r²SCAN, half a hole": 1.35, "LAK, whole hole": 0.85}, "standard_deviation": {"r²SCAN, whole hole": 0.2, "r²SCAN, half a hole": 0.23, "LAK, whole hole": 0.21}, "least": {"r²SCAN, whole hole": 0.46, "r²SCAN, half a hole": 0.87, "LAK, whole hole": 0.48}, "most": {"r²SCAN, whole hole": 1.42, "r²SCAN, half a hole": 1.97, "LAK, whole hole": 1.45}, "mean_by_the_atom's_neighbours,_or_for_a_hydroxyl's_H_by_its_O's": {"GaZn (5 values)": {"r²SCAN, whole hole": 0.76, "r²SCAN, half a hole": 1.22, "LAK, whole hole": 0.79}, "In2 (4 values)": {"r²SCAN, whole hole": 0.78, "r²SCAN, half a hole": 1.31, "LAK, whole hole": 0.81}, "In2Zn (6 values)": {"r²SCAN, whole hole": 0.77, "r²SCAN, half a hole": 1.26, "LAK, whole hole": 0.77}, "InGa (5 values)": {"r²SCAN, whole hole": 0.96, "r²SCAN, half a hole": 1.49, "LAK, whole hole": 0.98}, "InGaZn (3 values)": {"r²SCAN, whole hole": 0.76, "r²SCAN, half a hole": 1.18, "LAK, whole hole": 0.78}, "InZn2 (3 values)": {"r²SCAN, whole hole": 0.68, "r²SCAN, half a hole": 1.22, "LAK, whole hole": 0.67}, "Zn3 (3 values)": {"r²SCAN, whole hole": 0.95, "r²SCAN, half a hole": 1.55, "LAK, whole hole": 0.97}}}, "the edge of a hydroxyl's O at charge +1, in eV": {"values": 36, "how_many_of_those_are_of_a_form_that": {"leaves a lasting rearrangement of the film": 9, "lies over another that a wider search found at its site": 7, "relaxes to another structure in HSE06": 1}, "mean": {"r²SCAN, whole hole": 533.5, "r²SCAN, half a hole": 533.73, "LAK, whole hole": 533.42}, "standard_deviation": {"r²SCAN, whole hole": 0.42, "r²SCAN, half a hole": 0.55, "LAK, whole hole": 0.41}, "least": {"r²SCAN, whole hole": 532.68, "r²SCAN, half a hole": 532.63, "LAK, whole hole": 532.7}, "most": {"r²SCAN, whole hole": 534.43, "r²SCAN, half a hole": 534.84, "LAK, whole hole": 534.27}, "mean_by_the_atom's_neighbours,_or_for_a_hydroxyl's_H_by_its_O's": {"GaZn (5 values)": {"r²SCAN, whole hole": 533.85, "r²SCAN, half a hole": 534.26, "LAK, whole hole": 533.77}, "In2 (4 values)": {"r²SCAN, whole hole": 532.94, "r²SCAN, half a hole": 533.06, "LAK, whole hole": 532.92}, "In2Zn (6 values)": {"r²SCAN, whole hole": 533.3, "r²SCAN, half a hole": 533.28, "LAK, whole hole": 533.32}, "InGa (5 values)": {"r²SCAN, whole hole": 533.47, "r²SCAN, half a hole": 533.8, "LAK, whole hole": 533.35}, "InGaZn (3 values)": {"r²SCAN, whole hole": 533.87, "r²SCAN, half a hole": 534.13, "LAK, whole hole": 533.76}, "InZn2 (3 values)": {"r²SCAN, whole hole": 533.57, "r²SCAN, half a hole": 533.78, "LAK, whole hole": 533.39}, "Zn3 (3 values)": {"r²SCAN, whole hole": 533.56, "r²SCAN, half a hole": 533.95, "LAK, whole hole": 533.38}}}, "the mean energy of a hydroxyl's O at charge +1, in eV": {"values": 36, "how_many_of_those_are_of_a_form_that": {"leaves a lasting rearrangement of the film": 9, "lies over another that a wider search found at its site": 7, "relaxes to another structure in HSE06": 1}, "mean": {"r²SCAN, whole hole": 539.3, "r²SCAN, half a hole": 540.06, "LAK, whole hole": 539.25}, "standard_deviation": {"r²SCAN, whole hole": 0.23, "r²SCAN, half a hole": 0.27, "LAK, whole hole": 0.24}, "least": {"r²SCAN, whole hole": 538.92, "r²SCAN, half a hole": 539.51, "LAK, whole hole": 538.86}, "most": {"r²SCAN, whole hole": 539.78, "r²SCAN, half a hole": 540.71, "LAK, whole hole": 539.74}, "mean_by_the_atom's_neighbours,_or_for_a_hydroxyl's_H_by_its_O's": {"GaZn (5 values)": {"r²SCAN, whole hole": 539.34, "r²SCAN, half a hole": 540.2, "LAK, whole hole": 539.29}, "In2 (4 values)": {"r²SCAN, whole hole": 539.22, "r²SCAN, half a hole": 539.91, "LAK, whole hole": 539.19}, "In2Zn (6 values)": {"r²SCAN, whole hole": 539.07, "r²SCAN, half a hole": 539.73, "LAK, whole hole": 539.02}, "InGa (5 values)": {"r²SCAN, whole hole": 539.49, "r²SCAN, half a hole": 540.29, "LAK, whole hole": 539.46}, "InGaZn (3 values)": {"r²SCAN, whole hole": 539.32, "r²SCAN, half a hole": 540.11, "LAK, whole hole": 539.28}, "InZn2 (3 values)": {"r²SCAN, whole hole": 539.21, "r²SCAN, half a hole": 539.94, "LAK, whole hole": 539.12}, "Zn3 (3 values)": {"r²SCAN, whole hole": 539.27, "r²SCAN, half a hole": 540.06, "LAK, whole hole": 539.21}}}}